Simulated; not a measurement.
{"formula": "BaScIO6", "space_group": "P312", "property": "orbital make-up of the electronic states", "method": {"name": "r²SCAN, with Löwdin's projections of the states", "program": "our DFT code", "known_error": "In our tests on 61 crystals, our DFT code and VASP agreed within 0.05 eV on a centre and 1 point on a share nine times in ten, but another choice of orbitals often changes a share by 10 to 60% of itself, and typically moves a centre by 0.1 eV, or by 0.3 for an early metal's d and 0.7 for a metal's p."}, "notes": ["Our DFT code projects the states on free atoms' orbitals, made orthogonal by Löwdin's method, and our own script averages over energy, so counts and shares are approximate.", "A shell's centre is the mean energy of the middle 80% of its filled states, over all its element's atoms, and its marks are the means around their 10% and 90% points. Its count includes its share of the bonds, so a formally empty shell has one too.", "What a shell has below the lowest energy that is counted, as in the 2s bands of N, O and F, is left out, so its count can be short.", "Energies are from the valence-band top, and states are counted down to −12 eV, or −17 for Ba 5p. A shell may have gaps between its marks, so its centre is a mean and needn't be a level. Weight in a distant band can pull a mark far out, and the centre too.", "The shares of the highest filled and the lowest empty state are means over any states that are degenerate with them. Those within 0.3 eV can differ, since a flatter band nearby can outweigh that state.", "The empty d shell of Ba is projected on for the shares, and not for the counts.", "The d shells of Ba and Sc are wide enough to take in part of the neighbours' states, so their weight in the filled states can be too high.", "These states are calculated without spin–orbit coupling, which would split Ba 5p and I 5p.", "The remaining notes are on the crystal's structure and ground state.", "The gap in r²SCAN is typically 20 to 30% too narrow, by our tests."], "caution": "Some of these results are doubtful; see the notes after them.", "values": {"filled_shells": {"Ba 5p": {"electrons_per_atom": 5.9, "centre_eV": -9.83, "lower_mark_eV": -10.4, "upper_mark_eV": -8.5}, "Sc 3d": {"electrons_per_atom": 1.2, "centre_eV": -2.17, "lower_mark_eV": -5.3, "upper_mark_eV": -0.5}, "I 5p": {"electrons_per_atom": 1.4, "centre_eV": -5.51, "lower_mark_eV": -5.7, "upper_mark_eV": -5.3}, "O 2p": {"electrons_per_atom": 5.0, "centre_eV": -1.83, "lower_mark_eV": -5.1, "upper_mark_eV": -0.3}}, "shares_within_0.3_eV_of_the_valence_band_top_percent": {"O 2p": 96, "Sc 3d": 1, "Ba 5d": 1, "the rest": 2}, "shares_within_0.3_eV_of_the_conduction_band_bottom_percent": {"O 2p": 37, "Sc 3d": 19, "the rest": 43}, "shares_of_the_highest_filled_state_percent": {"O 2p": 96, "the rest": 4}, "shares_of_the_lowest_empty_state_percent": {"O 2p": 34, "Sc 3d": 19, "the rest": 47}}, "structure": {"cell": {"a": 5.383, "c": 5.669}, "sites": [["Ba", "1a", 0, 0, 0], ["Sc", "1d", "1/3", "2/3", 0.5], ["I", "1f", "2/3", "1/3", 0.5], ["O", "6l", 0.3979, 0.031, 0.6908]], "relaxed_in": "r²SCAN", "starting_structure": "a calculated one, made by putting other elements into a structure from the Materials Project or the Crystallography Open Database and relaxing it with the learned potential PET-OMat"}, "ground_state": {"method": "r²SCAN", "program": "our DFT code", "energy_above_hull_meV_per_atom": 0, "magnetic_order": "none"}, "notes_on_the_results": {"notes": ["The highest energy at which Ba 5p holds most of the states is −8.98 eV, and the next band begins 3.20 eV above that.", "The rest of the states lies in shells that aren't named, such as most elements' outer s, or in no orbital, as between the atoms. At the conduction-band bottom it is so large that the named shells are a poor description. Most metals' empty p shells aren't projected on, so their neighbours' counts and shares take in part of that weight."]}, "run_times": {"this_property": ["Our DFT code, r²SCAN single point with density of states, 2 runs (9 atoms, 180 k-points, 1,440-point k-mesh for the density of states): 18 to 24 s each on 16 vCPUs (Intel Xeon).", "Of these, the runs added for the analysis of the shells (methods run: r²SCAN) used 4.8 vCPU-minutes.", "Of these, the runs added for the analysis of the band edges (methods run: r²SCAN) used 6.4 vCPU-minutes.", "A calculation may also rest on runs that weren't added for it."]}}